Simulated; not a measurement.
{"formula": "Rb2S5", "space_group": "P2_12_12_1", "property": "surface energy and band edges", "of": {"face": "(0 1 0)", "termination": "half a plane of Rb2S2, with S at 0.57 Å, S at 0.86 Å, S at 0.97 Å, RbS at 1.19 Å, RbS at 2.29 Å, S at 2.51 Å, S at 2.62 Å, S at 2.91 Å and Rb2S2 at 3.45 Å beneath it as cut"}, "method": {"name": "r²SCAN+rVV10 on a slab, with HSE06 for the band edges that are marked so", "program": "dft", "known_error": "In our tests on ten faces, ionisation energies were on average 0.4 eV off in HSE06 and 0.8 in r²SCAN, and up to 1.1 and 1.7 too low (MgO), and seven faces' affinities 0.3 and 0.4 eV off on average, and up to 0.9 and 1.2; the surface energy is untested."}, "notes": ["The cut leaves half of one plane on each side, and a face that ends in a whole plane can have very different values.", "The cut breaks 17.6 Rb–S (3.37 to 3.80 Å) and 1.8 S–S (2.09 Å) bonds per nm², for the two new faces together.", "The slab is bare and stoichiometric. A learned potential (PET-OMat) chose its cut and starting positions, from which r²SCAN+rVV10 relaxed it, with its middle held. A reconstruction may have been missed.", "The remaining notes are on the crystal's structure and ground state.", "The gap in r²SCAN+rVV10 is typically 20 to 30% too narrow, by our tests."], "caution": "Some of these results are doubtful; see the notes after them.", "structure": {"cell": {"a": 6.55, "b": 6.832, "c": 17.377}, "sites": [["Rb", "4a", 0.0782, 0.2528, 0.1609], ["Rb", "4a", 0.1113, 0.419, 0.5151], ["S", "4a", 0.0499, 0.7564, 0.1574], ["S", "4a", 0.0584, 0.6123, 0.8043], ["S", "4a", 0.071, 0.3705, 0.8771], ["S", "4a", 0.0883, 0.9211, 0.5233], ["S", "4a", 0.2499, 0.8287, 0.8487]], "relaxed_in": "r²SCAN+rVV10", "starting_structure": "a calculated one from the Materials Project", "slab": {"atoms": 84, "thickness_A": 20.5, "surface_cell": {"a": 6.55, "b": 17.38, "gamma": 90.0}}}, "values": {"surface_energy_J_per_m2": 0.29, "ionisation_energy_eV": 4.56, "electron_affinity_eV": 2.6, "ionisation_energy_hse06_eV": 5.0, "electron_affinity_hse06_eV": 2.27, "gap_at_face_eV": 1.96, "tensile_surface_stress_averaged_over_directions_N_per_m": 0.1, "outer_atoms_move_out_from_slab_middle_A": {"S": -0.12, "Rb": -0.13}}, "ground_state": {"method": "r²SCAN+rVV10", "program": "dft", "energy_above_hull_meV_per_atom": 0, "magnetic_order": "none"}, "notes_on_the_results": {"notes": ["Relaxing forms new S–S bonds of 2.02 Å in place of severed ones.", "It moves S atoms by up to 2.3 Å, so the values are of a face that has rearranged, and may no longer end as it was cut.", "Another cut of this face, which the learned potential puts about as low or lower, wasn't calculated to the end or failed a check.", "The remaining notes are on the crystal's structure and ground state.", "The crystal's relaxation moved far from the starting structure.", "Learned potentials relaxed some other structures of this formula and put them higher, and DFT didn't calculate them, so one may still be lower."]}, "run_times": {"this_property": ["The learned potential PET-OMat, first guess at the structure, which DFT may not use (28 atoms): 14 s on 4 vCPUs (Intel Xeon).", "The learned potential PET-OMat, screening and relaxations of candidate slabs, 3 runs (at most 128 atoms): from 2.1 min (1 face) to 10 min (13 faces) on 16 vCPUs, summing to 15 min.", "r²SCAN+rVV10 relaxation in a fixed cell, 12 runs (cell with vacuum): from 16 s (28 atoms, 9 k-points, 6 steps) to 2.0 min (84 atoms, 8 k-points, 8 steps) on 16 vCPUs, summing to 11 min.", "r²SCAN+rVV10 single point, 19 runs: from 9 s (28 atoms, 32 k-points) to 76 s (84 atoms, 8 k-points, cell with vacuum) on 16 vCPUs, summing to 10 min.", "r²SCAN+rVV10 single point, 2 runs (28 atoms, 4 k-points, cell with vacuum): 17 s each on 4 vCPUs (AMD EPYC).", "r²SCAN+rVV10 single point with band energies, 6 runs (cell with vacuum): from 47 s (56 atoms, 12 k-points, bands at 16 k-points) to 2.2 min (84 atoms, 8 k-points, bands at 14 k-points) on 16 vCPUs, summing to 9.4 min.", "r²SCAN+rVV10 single point with band energies, 2 runs (28 atoms, bands at 1 k-point): 19 s (12 k-points) and 24 s (18 k-points) on 4 vCPUs (AMD EPYC).", "HSE06 single point with band energies (28 atoms, 18 k-points, bands at 4 k-points): 33 s on 32 vCPUs (AMD EPYC).", "HSE06 single point, 5 runs (cell with vacuum): from 19 s (28 atoms, 4 k-points) to 2.1 min (56 atoms, 3 k-points) on 16 vCPUs (AMD EPYC), summing to 5.2 min.", "Together these used 14 vCPU-hours.", "These runs were for 6 cuts of its faces together."]}}